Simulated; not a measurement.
{"formula": "CuHg2AlSe4", "space_group": "I-4", "property": "point defect", "of": {"defect": "Cu on Hg's site", "site": ["Hg", "2b", 0, 0, 0.5]}, "method": {"name": "HSE06 supercell at one k-point, with the atoms held where r²SCAN+rVV10 left them after a search in PBEsol, and corrected for its size", "program": "VASP 6.6.1, with our DFT code for the band gap and the permittivities, our DFT code for the step to the valence-band top, and pydefect 0.10.1 for the correction", "known_error": "This sort of defect wasn't checked systematically, but donors' levels deeper than 0.1 eV were 0.3 eV from measured ones on average, and anion vacancies' 0.5 eV. Any check of this hybrid's levels against measurement, here or in the notes, used r²SCAN's step from the supercell's highest filled level to the valence-band top. None was repeated with the hybrid's own step, which is used here. That step is calculated in our DFT code, and is taken to be the same in VASP."}, "notes": ["Charges from +1 to −3 were calculated, in a supercell of 48 atoms whose images lie 10.9 Å apart. There, at one mean-value k-point, away from Γ, VASP relaxed 14 defect structures with PBEsol, and then, with r²SCAN+rVV10, the best at each charge that the defect held. A relaxation stops, often at its first step in the second functional, once it is predicted to gain under 4 meV more in the first or 8 meV in the second, and that gain is counted. One that runs out of steps may have up to 50 meV left. The size correction (after Kumagai and Oba) uses a static permittivity of 16.1 to 18.8 by axis, from our DFT code's perturbation theory with r²SCAN. That functional gives this crystal a direct gap of only 0.18 eV, so the permittivity is a rough one, from a coarse k-mesh that avoids the points of high symmetry. Of two sites it is on the one that is lowest at a charge of −1, by 0.03 eV in PBEsol. Its other charges were started only there, and on another site its levels may differ.", "Where Cu has a partly filled d or f shell, its levels are less sure, since its structures and spins come from semilocal functionals, and a hybrid too can misplace such a shell.", "Only the nearest neighbours are listed, so longer bonds may be left out.", "The remaining notes are on the crystal's structure and ground state.", "r²SCAN+rVV10 puts Cu's and Ag's filled d levels too high, so such a compound's gap is typically 0.6 to 1.1 eV too narrow, and can close."], "caution": "Some of these results are doubtful; see the notes after them.", "values": {"host_band_gap_eV": 0.87, "stable_charges": [0, -1], "transition_levels": [{"charges": "0/-1", "above_valence_band_eV": null, "below_conduction_band_eV": null}]}, "structure": {"cell": {"a": 5.887, "c": 11.466}, "sites": [["Cu", "2a", 0, 0, 0], ["Hg", "2b", 0, 0, 0.5], ["Hg", "2c", 0, 0.5, 0.25], ["Al", "2d", 0, 0.5, 0.75], ["Se", "8g", 0.21, 0.2506, 0.8758]], "relaxed_in": "r²SCAN+rVV10", "starting_structure": "a calculated one from the Alexandria database"}, "ground_state": {"method": "r²SCAN+rVV10", "program": "our DFT code", "energy_above_hull_meV_per_atom": 7, "magnetic_order": "none"}, "notes_on_the_results": {"notes": ["VASP then ran HSE06 on two of the defect's structures and on the perfect cell, with the atoms held. Those are the states that were stable in r²SCAN or might become so, with any other spin that lay lowest in PBEsol but that neither of the two could hold, and the hybrid hasn't tested any other charge. The valence-band top is the perfect cell's highest level, moved by HSE06's own step from its k-point to the true top, and the gap of 0.9 eV is HSE06's by our DFT code. These values leave out spin–orbit coupling, which narrows the ground state's gap by 0.05 eV. The step from the perfect cell's highest filled level to the valence-band top is 0.14 eV, by two HSE06 runs in our DFT code on r²SCAN+rVV10's structures: the perfect supercell at its one k-point, and the crystal's own cell on a k-mesh. Having only one k-point shifts that level, usually downwards through the exact exchange, and counting the step from it cancels that error.", "A carrier is widely spread in the hybrid. In so small a cell its exchange with itself and the size correction then make its level too deep, so that isn't settled. In our tests such acceptors came out 0.15 to 0.35 eV deeper than measured.", "As the Fermi level rises through the gap, the defect's charge goes from 0 to −1. (0/−1) isn't settled, and came out 0.22 eV above the valence-band top and 0.66 eV below the conduction-band bottom. No positive state was found to be stable in the gap.", "Counting from the valence-band top, the study from r²SCAN+rVV10's energies, in the same gap, has (0/−1) at 0.10 eV.", "At a charge of −1, it has 4 Se at 2.43 Å, where Hg had 4 Se at 2.66 Å. At a charge of 0, with one unpaired electron and 52% of the atoms' spin on three Cu and two Se, it has 4 Se at 2.43 Å, where Hg had 4 Se at 2.66 Å.", "At a charge of 0 a carrier has a wide orbital, which in so small a cell gains up to 0.11 eV too much by exchange with itself, so it may be bound that much less."]}, "run_times": {"this_property": ["Our DFT code, r²SCAN single point, 2 runs (8 atoms): 8 s (4×4×4 k-mesh) and 17 s (200 k-points) on 4 vCPUs (AMD EPYC).", "Our DFT code, r²SCAN single point with band energies, 4 runs (8 atoms): from 13 s (128 k-points, bands at 3 k-points) to 29 s (128 k-points, bands at 97 k-points) on 4 vCPUs (AMD EPYC), summing to 69 s.", "Our DFT code, HSE06 single point with band energies, 2 runs (8 atoms, 75 k-points): 59 s (bands at 1 k-point) and 81 s (bands at 3 k-points) on 16 vCPUs (AMD EPYC).", "Our DFT code, HSE06 single point (8 atoms, 75 k-points): 58 s on 16 vCPUs (AMD EPYC).", "Our DFT code, r²SCAN DFPT permittivity and Born charges with their ground state (8 atoms, 4×4×4 k-mesh): 3.1 min on 16 vCPUs (AMD EPYC).", "Our DFT code, r²SCAN DFPT Γ-point phonons with their ground state (8 atoms, 4×4×4 k-mesh): 12 min on 16 vCPUs (AMD EPYC).", "pydefect, finite-size charge corrections, 14 runs: 2 s each on 4 vCPUs, summing to 28 s.", "Our DFT code, HSE06 single point of the perfect supercell for the step to the valence-band top (48 atoms, 1 k-point): 29 s on 16 vCPUs (Intel Xeon).", "Our DFT code, HSE06 single point with band edges for the step to the valence-band top (8 atoms, 125 k-points): 34 s on 16 vCPUs (Intel Xeon).", "Its runs, timed or not, include those on the perfect crystal, and the semilocal search for the defect's structures."]}}